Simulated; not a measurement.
{"formula": "BaCrIO6", "space_group": "P312", "property": "orbital make-up of the electronic states", "method": {"name": "r²SCAN, with Löwdin's projections of the states", "program": "our DFT code", "known_error": "In our tests on 61 crystals, our DFT code and VASP agreed within 0.05 eV on a centre and 1 point on a share nine times in ten, but another choice of orbitals often changes a share by 10 to 60% of itself, and typically moves a centre by 0.1 eV, or by 0.3 for an early metal's d and 0.7 for a metal's p."}, "notes": ["Our DFT code projects the states on free atoms' orbitals, made orthogonal by Löwdin's method, and our own script averages over energy, so counts and shares are approximate.", "A shell's centre is the mean energy of the middle 80% of its filled states, over all its element's atoms, and its marks are the means around their 10% and 90% points. Its count includes its share of the bonds, so a formally empty shell has one too.", "What a shell has below the lowest energy that is counted, as in the 2s bands of N, O and F, is left out, so its count can be short.", "Energies are from the valence-band top, and states are counted down to −12 eV, or −17 for Ba 5p. A shell may have gaps between its marks, so its centre is a mean and needn't be a level. Weight in a distant band can pull a mark far out, and the centre too.", "The shares of the highest filled and the lowest empty state are means over any states that are degenerate with them. Those within 0.3 eV can differ, since a flatter band nearby can outweigh that state.", "The rest of the states lies in shells that aren't named, such as most elements' outer s, or in no orbital, as between the atoms. At the lowest empty state it is so large that the named shells are a poor description. Most metals' empty p shells aren't projected on, so their neighbours' counts and shares take in part of that weight.", "The empty d shell of Ba is projected on for the shares, and not for the counts.", "The d shell of Ba is wide enough to take in part of the neighbours' states, so its weight in the filled states can be too high.", "These states are calculated without spin–orbit coupling, which would split Ba 5p and I 5p.", "The remaining notes are on the crystal's structure and ground state.", "r²SCAN can choose the wrong magnetic order, or give one to a crystal that really has none."], "caution": "The crystal's structure or ground state is in some doubt; see the notes after the results.", "structure": {"cell": {"a": 5.171, "c": 5.796}, "sites": [["Ba", "1a", 0, 0, 0], ["Cr", "1d", "1/3", "2/3", 0.5], ["I", "1f", "2/3", "1/3", 0.5], ["O", "6l", 0.3876, 0.0131, 0.6855]], "relaxed_in": "r²SCAN", "starting_structure": "a calculated one from the Alexandria database"}, "values": {"filled_shells": {"Ba 5p": {"electrons_per_atom": 5.9, "centre_eV": -11.28, "lower_mark_eV": -11.8, "upper_mark_eV": -9.8}, "Cr 3d": {"electrons_per_atom": 4.1, "centre_eV": -1.92, "lower_mark_eV": -5.3, "upper_mark_eV": -0.1}, "I 5p": {"electrons_per_atom": 1.4, "centre_eV": -7.21, "lower_mark_eV": -7.4, "upper_mark_eV": -6.0}, "O 2p": {"electrons_per_atom": 5.0, "centre_eV": -3.55, "lower_mark_eV": -6.7, "upper_mark_eV": -2.0}}, "shares_within_0.3_eV_of_the_valence_band_top_percent": {"Cr 3d": 66, "O 2p": 29, "I 5p": 1, "Ba 5d": 1, "the rest": 4}, "shares_within_0.3_eV_of_the_conduction_band_bottom_percent": {"O 2p": 43, "Cr 3d": 20, "Ba 5d": 1, "the rest": 36}, "shares_of_the_highest_filled_state_percent": {"Cr 3d": 64, "O 2p": 32, "the rest": 3}, "shares_of_the_lowest_empty_state_percent": {"O 2p": 39, "Cr 3d": 18, "the rest": 42}}, "ground_state": {"method": "r²SCAN", "program": "our DFT code", "energy_above_hull_meV_per_atom": 85, "magnetic_order": "antiferromagnetic"}, "notes_on_the_results": {"notes": ["The highest energy at which Ba 5p holds most of the states is −10.59 eV, and the next band begins 3.05 eV above that.", "The remaining notes are on the crystal's structure and ground state.", "A non-collinear magnetic order, of which none was calculated, is likely to be lower.", "Without a U, the gap in r²SCAN of a compound with moments on an open d shell can be several times too narrow."]}, "run_times": {"this_property": ["Our DFT code, r²SCAN single point with density of states, 2 runs (18 atoms, 96 k-points, 768-point k-mesh for the density of states, spin-polarised): 2.4 to 2.6 min each on 16 vCPUs (Intel Xeon).", "Of these, the runs added for the analysis of the shells (methods run: r²SCAN) used 41 vCPU-minutes.", "Of these, the runs added for the analysis of the band edges (methods run: r²SCAN) used 39 vCPU-minutes.", "A calculation may also rest on runs that weren't added for it."]}}